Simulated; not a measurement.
{"formula": "NaLiFe(PO4)F", "space_group": "Pnma", "property": "Bader charges", "method": {"name": "r²SCAN+U (U = 2.5 eV on Fe), with Bader's analysis of the density", "program": "our DFT code", "known_error": "In our tests on over 100 crystals, our DFT code's and VASP's mean charges of an element differed by 0.01 e in the median, and by about 0.3 e at most, in perchlorates, where our DFT code's match a calculation with all the electrons."}, "notes": ["A Bader charge is not an oxidation state: in a salt it's usually smaller, and in an alloy it also counts how the atoms share the space.", "Our own script averages the atoms' charges, and gives any maximum of the density on a bond between two like atoms of a non-metal or metalloid to those atoms.", "The remaining notes are on the crystal's structure and ground state.", "In our tests on oxides, the gap in r²SCAN with a U missed measured ones by 0.5 eV on average, and was about as often too wide as too narrow.", "r²SCAN+U can choose the wrong magnetic order, or give one to a crystal that really has none."], "caution": "The crystal's structure or ground state is in some doubt; see the notes after the results.", "values": {"mean_charges_e": {"Na": 0.89, "Li": 0.91, "Fe": 1.54, "P": 3.87, "O": -1.59, "F": -0.86}, "mean_basin_volumes_Å3": {"Na": 8.1, "Li": 3.3, "Fe": 9.5, "P": 2.8, "O": 15.4, "F": 14.1}}, "structure": {"cell": {"a": 10.994, "b": 6.339, "c": 11.409}, "sites": [["Na", "8d", 0.2247, 0.0074, 0.1513], ["Li", "4c", 0.272, 0.25, 0.9088], ["Li", "4c", 0.4449, 0.25, 0.268], ["Fe", "4a", 0, 0, 0], ["Fe", "4b", 0, 0, 0.5], ["P", "4c", 0.042, 0.25, 0.7581], ["P", "4c", 0.2458, 0.25, 0.42], ["O", "4c", 0.1812, 0.25, 0.7591], ["O", "4c", 0.2659, 0.25, 0.2888], ["O", "4c", 0.3719, 0.25, 0.4833], ["O", "4c", 0.4917, 0.25, 0.8685], ["O", "8d", 0.0065, 0.5483, 0.179], ["O", "8d", 0.1791, 0.0495, 0.462], ["F", "4c", 0.1325, 0.25, 0.0269], ["F", "4c", 0.4355, 0.25, 0.1083]], "relaxed_in": "r²SCAN+U (U = 2.5 eV on Fe)", "starting_structure": "a calculated one from the Materials Project"}, "ground_state": {"method": "r²SCAN+U", "program": "our DFT code", "energy_above_hull_meV_per_atom": 4, "magnetic_order": "ferrimagnetic"}, "notes_on_the_results": {"notes": ["The remaining notes are on the crystal's structure and ground state.", "Its opposed Fe moments are equal, as in an antiferromagnet, and it counts as ferrimagnetic only because no symmetry relates their sites.", "In rougher runs, whose k-points may differ, another magnetic order lies only 1.9 meV per Fe above the one that is given, and has a gap in r²SCAN+U that is about 0.4 eV wider."]}, "run_times": {"this_property": ["Our DFT code, r²SCAN+U single point with Bader charges (72 atoms, 48 k-points, spin-polarised): 2.9 min on 16 vCPUs (AMD EPYC)."]}}